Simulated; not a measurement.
{"material": "amorphous SiO₂/largely crystalline HfO₂ with an oxide layer of 75% Be and 25% Th", "family": "dipole layers between amorphous silica and largely crystalline hafnia", "design": {"dopant": "Be", "codopant": "Th", "share": 25}, "added_cations_1e14_per_cm2": {"Be": 5.44, "Th": 1.81}, "method": "Learned potentials made this structure. NEP89 quenched the two films, and PET-MAD relaxed them, and then, with every mass set to 25 u, melted the middle of the stack at 5000 K, held it at 3200 K for 4.5 ps, cooled it to 1400 K in 9 ps and then to 100 K, and relaxed it. r²SCAN at 500 eV (PAW, Γ point, dipole correction) then relaxed it for up to 12 steps, towards 0.12 eV/Å. Atoms tagged 0 stayed where the potentials put them, and those tagged 2 moved as one body. The undoped stacks' and crystalline oxides' values were calculated beforehand in the DFT code, with the same PAW files. A threshold shift is the vacuum step of a blank, which is the same stack with a layer of HfO₂, less this stack's.", "check_against_measurements": "This method missed its check: for six elements, differences between mean shifts were 0.32 V off, where 0.25 was allowed and predicting no change gives 0.44. That supports a large change's direction, and not its size. The other quantities are unchecked. No measured shift was compared for Be. No measured shift was compared for Th.", "limits": "There is no silicon channel, gate metal or fixed charge, and the layer was put at the interface by hand. The potentials have no explicit long-range electrostatics. PET-MAD's energies favour large dipoles more than r²SCAN's do, so it probably exaggerates differences between layers. The slab's free faces can set its gap. The melt's height is fixed by an assumed volume for each oxide, which the added thickness mostly repeats.", "note": "This is one small glass. Its step scatters from glass to glass by 0.6 to 1.2 V, depending on the layer, so only the mean of many is a prediction. A state's shares are as the DFT code divides it among the atoms, and another division would give other shares.", "zero_of_the_shifts": "The blank only adds HfO₂ to HfO₂, which should shift nothing, yet its vacuum step lies 0.26 ± 0.05 V from that of the stack with no layer, for an unknown cause. So the zero of these shifts is unsure by about that much, and those from the blank were mostly more negative than the measured ones. This layer's mean shift is negative from the blank and positive from the stack with no layer, so the calculation doesn't show which way it moves a threshold.", "threshold_shift_of_all_cells_V": {"mean": -0.109, "standard_error": 0.065, "cells": 127, "mean_from_the_stack_with_no_layer": 0.157}, "r2SCAN": {"vacuum_step_hafnia_less_silica_eV": -1.258, "slab_gap_eV": 3.91, "highest_filled_state_shares": {"O": 0.93, "Si": 0.0, "Hf": 0.03, "Th": 0.01, "Be": 0.03}, "lowest_empty_state_shares": {"O": 0.39, "Si": 0.0, "Hf": 0.61, "Th": 0.0, "Be": 0.0}, "threshold_shift_V": -0.418, "largest_force_left_eV_per_angstrom": 0.801, "dopants": {"Be": {"effective_coordination_number": 2.77, "oxygen_bond_angstrom": 1.544, "share_of_its_oxygens_on_Si": 0.38, "share_of_its_oxygens_on_Hf": 0.54}, "Th": {"effective_coordination_number": 6.38, "oxygen_bond_angstrom": 2.373, "share_of_its_oxygens_on_Si": 0.0, "share_of_its_oxygens_on_Hf": 0.93}}, "Si_O_Si_bridges": 44, "oxygens_on_one_Si": 8, "O_O_bonds": 0}, "structure_from_the_learned_potentials": {"cell_angstrom": [10.5, 10.5, 28.0], "elements": "O O O O Si O O Si Si Si O O Si O O O O Si Si O O O O O Si Si O Si O O O O O Si Si Si O Si Si Si Si O O O O O O Si O O O O O O O O O O Si Si Si O O Si O O Si O O O Si O O O Hf O O Hf O O O Hf O O Hf O Hf Hf O O O O Hf Hf Hf O O O Hf Hf O O O O O O O Hf Hf Hf Hf O O Hf Hf O O O O Hf O O Hf Hf O Hf O Hf O O O Hf O O O O O O Hf O O O O O Th Be O Be Be O Th Be O Be O O O O Be O O O", "tags": "010010111110011101101110100110101000000001110010011010100001000001101110212112121222212221121112211222222211111112221111121121121212121222221211111111111111111111", "positions_angstrom": [[6.782, 2.084, 7.387], [7.7, 8.262, 10.508], [2.41, 1.189, 8.185], [6.141, 0.869, 5.148], [0.829, 8.192, 11.539], [6.708, 7.78, 6.416], [5.167, 8.124, 11.216], [0.402, 0.759, 11.302], [9.585, 4.636, 9.431], [6.63, 8.641, 11.649], [0.563, 4.59, 13.05], [4.824, 8.987, 5.269], [7.979, 6.825, 6.834], [4.71, 1.744, 11.824], [2.98, 3.744, 15.423], [10.343, 8.016, 10.246], [10.348, 5.186, 8.07], [2.683, 0.316, 9.526], [8.88, 7.476, 9.749], [9.706, 1.882, 7.79], [1.84, 1.095, 10.644], [0.679, 6.573, 17.233], [8.905, 5.932, 10.182], [5.014, 4.557, 7.585], [5.353, 0.645, 10.868], [10.426, 5.354, 6.454], [1.465, 5.712, 6.002], [10.297, 3.59, 12.03], [2.144, 9.345, 9.177], [2.702, 5.34, 8.28], [0.183, 4.03, 10.5], [10.083, 3.88, 5.898], [8.309, 3.647, 9.468], [9.359, 0.531, 8.624], [7.016, 2.098, 5.775], [4.957, 0.007, 5.876], [5.346, 5.989, 5.326], [6.513, 0.741, 8.244], [1.21, 9.049, 7.908], [5.143, 7.518, 5.936], [9.977, 2.309, 6.244], [4.32, 6.158, 9.978], [0.165, 2.015, 12.313], [0.363, 7.245, 12.776], [9.336, 6.486, 5.959], [7.905, 10.429, 8.263], [4.142, 10.453, 10.079], [2.366, 6.455, 7.153], [0.948, 1.643, 5.909], [6.409, 10.261, 11.684], [6.203, 1.343, 9.693], [7.331, 5.355, 7.023], [0.613, 9.773, 11.973], [8.602, 1.874, 5.435], [4.221, 3.69, 10.046], [1.222, 7.476, 7.698], [6.362, 3.542, 5.374], [3.753, 7.246, 6.799], [2.174, 0.802, 6.589], [3.897, 7.135, 11.224], [5.979, 4.816, 6.304], [10.334, 9.829, 8.183], [5.356, 10.391, 7.474], [4.13, 4.898, 8.901], [1.809, 9.721, 6.56], [2.39, 7.79, 11.189], [4.762, 3.334, 11.569], [3.577, 0.885, 5.768], [9.673, 0.766, 10.211], [3.917, 6.518, 12.746], [0.531, 6.032, 13.864], [8.545, 7.534, 8.154], [7.608, 5.589, 21.026], [9.675, 9.187, 18.212], [2.356, 6.708, 21.322], [4.68, 9.275, 13.807], [9.844, 5.872, 14.955], [9.358, 1.457, 21.324], [7.962, 6.976, 17.032], [7.606, 8.116, 20.834], [6.014, 0.638, 15.463], [4.106, 4.125, 22.422], [4.098, 2.868, 20.839], [5.856, 8.081, 22.785], [2.356, 1.46, 21.324], [7.046, 2.954, 14.36], [5.858, 6.707, 21.317], [4.105, 9.374, 22.42], [2.359, 5.274, 22.852], [5.72, 7.986, 15.766], [0.364, 1.296, 17.113], [0.603, 8.115, 20.836], [7.643, 3.202, 18.62], [3.874, 7.613, 14.748], [4.042, 3.095, 18.801], [5.859, 5.273, 22.846], [0.604, 2.866, 20.841], [4.221, 1.922, 17.211], [5.808, 0.638, 17.521], [5.857, 1.458, 21.322], [9.357, 2.83, 22.794], [2.354, 8.082, 22.792], [5.856, 0.022, 22.849], [2.357, 0.024, 22.85], [4.106, 0.343, 21.03], [7.606, 2.865, 20.838], [7.732, 4.386, 16.879], [6.687, 9.338, 14.712], [9.479, 5.467, 16.901], [0.508, 2.883, 18.552], [3.869, 7.999, 18.574], [8.654, 3.68, 12.155], [1.961, 6.305, 14.679], [0.606, 9.37, 22.421], [7.607, 9.37, 22.419], [9.357, 0.02, 22.85], [3.955, 3.791, 12.933], [2.076, 9.177, 18.218], [5.845, 7.235, 18.911], [9.05, 0.321, 17.261], [9.35, 6.87, 19.262], [7.607, 0.34, 21.032], [2.155, 5.124, 16.499], [7.808, 8.08, 18.686], [9.356, 8.079, 22.788], [0.645, 7.864, 18.722], [2.298, 1.744, 19.13], [7.608, 4.124, 22.419], [8.422, 9.985, 15.58], [9.355, 5.273, 22.848], [3.203, 1.226, 14.55], [0.607, 4.122, 22.425], [7.281, 9.928, 18.164], [5.855, 2.833, 22.79], [3.656, 6.769, 16.915], [0.607, 0.339, 21.031], [0.608, 5.588, 21.032], [2.355, 2.832, 22.796], [9.358, 6.706, 21.319], [4.098, 8.118, 20.836], [9.249, 1.681, 19.084], [4.106, 5.591, 21.031], [4.444, 9.75, 17.761], [5.924, 1.762, 19.218], [6.0, 5.78, 16.709], [3.361, 2.748, 14.338], [9.41, 4.208, 18.759], [4.183, 5.2, 13.529], [6.943, 1.942, 15.4], [2.501, 4.232, 18.335], [2.472, 0.453, 16.825], [7.702, 3.731, 10.843], [5.718, 4.245, 18.514], [3.587, 10.271, 14.291], [4.847, 5.679, 14.812], [7.201, 8.287, 13.103], [7.55, 1.86, 16.99], [2.746, 9.274, 15.288], [7.348, 3.449, 13.034], [2.377, 6.871, 19.307], [0.459, 3.987, 16.774], [6.346, 3.784, 11.702]]}, "structure_after_r2SCAN": {"cell_angstrom": [10.5, 10.5, 28.0], "elements": "O O O O Si O O Si Si Si O O Si O O O O Si Si O O O O O Si Si O Si O O O O O Si Si Si O Si Si Si Si O O O O O O Si O O O O O O O O O O Si Si Si O O Si O O Si O O O Si O O O Hf O O Hf O O O Hf O O Hf O Hf Hf O O O O Hf Hf Hf O O O Hf Hf O O O O O O O Hf Hf Hf Hf O O Hf Hf O O O O Hf O O Hf Hf O Hf O Hf O O O Hf O O O O O O Hf O O O O O Th Be O Be Be O Th Be O Be O O O O Be O O O", "tags": "010010111110011101101110100110101000000001110010011010100001000001101110212112121222212221121112211222222211111112221111121121121212121222221211111111111111111111", "positions_angstrom": [[6.782, 2.084, 7.387], [7.721, 8.292, 10.431], [2.41, 1.189, 8.185], [6.141, 0.869, 5.148], [0.77, 8.231, 11.473], [6.708, 7.78, 6.416], [5.114, 8.194, 10.952], [0.347, 0.786, 11.299], [9.53, 4.643, 9.381], [6.576, 8.575, 11.502], [0.352, 4.675, 12.846], [4.824, 8.987, 5.269], [7.979, 6.825, 6.834], [4.896, 1.853, 11.872], [2.239, 3.626, 14.965], [10.376, 8.099, 10.118], [10.348, 5.186, 8.07], [2.656, 0.354, 9.546], [8.92, 7.491, 9.723], [9.706, 1.882, 7.79], [1.767, 1.15, 10.62], [0.52, 6.809, 16.859], [8.997, 5.965, 10.21], [5.014, 4.557, 7.585], [5.377, 0.675, 10.926], [10.426, 5.354, 6.454], [1.465, 5.712, 6.002], [10.146, 3.561, 11.933], [2.169, 9.363, 9.174], [2.702, 5.34, 8.28], [0.065, 3.869, 10.386], [10.083, 3.88, 5.898], [8.166, 3.789, 9.329], [9.359, 0.531, 8.624], [7.016, 2.098, 5.775], [4.957, 0.007, 5.876], [5.346, 5.989, 5.326], [6.513, 0.741, 8.244], [1.21, 9.049, 7.908], [5.143, 7.518, 5.936], [9.977, 2.309, 6.244], [4.298, 6.11, 9.999], [0.054, 2.018, 12.324], [0.046, 7.309, 12.583], [9.336, 6.486, 5.959], [7.905, 10.429, 8.263], [4.094, 10.576, 10.182], [2.366, 6.455, 7.153], [0.948, 1.643, 5.909], [6.404, 10.215, 11.741], [6.238, 1.294, 9.718], [7.331, 5.355, 7.023], [0.604, 9.801, 11.94], [8.602, 1.874, 5.435], [4.15, 3.619, 9.95], [1.222, 7.476, 7.698], [6.362, 3.542, 5.374], [3.753, 7.246, 6.799], [2.174, 0.802, 6.589], [3.887, 7.17, 11.176], [5.979, 4.816, 6.304], [10.334, 9.829, 8.183], [5.356, 10.391, 7.474], [4.13, 4.898, 8.901], [1.809, 9.721, 6.56], [2.343, 7.763, 11.238], [4.696, 3.41, 11.485], [3.577, 0.885, 5.768], [9.621, 0.77, 10.213], [4.055, 6.567, 12.686], [0.27, 6.106, 13.66], [8.545, 7.534, 8.154], [7.345, 5.768, 20.654], [9.374, 9.375, 17.89], [2.093, 6.887, 20.951], [4.417, 9.385, 13.452], [9.675, 5.888, 14.808], [9.095, 1.636, 20.952], [7.701, 7.154, 16.727], [7.343, 8.294, 20.462], [5.8, 0.79, 15.032], [3.843, 4.304, 22.051], [3.835, 3.047, 20.468], [5.593, 8.26, 22.414], [2.093, 1.638, 20.952], [6.754, 3.275, 14.161], [5.595, 6.886, 20.946], [3.842, 9.553, 22.049], [2.096, 5.453, 22.481], [5.531, 8.011, 15.308], [0.047, 1.424, 16.721], [0.34, 8.294, 20.465], [7.387, 3.332, 18.266], [3.574, 7.796, 14.55], [3.938, 3.266, 18.422], [5.596, 5.452, 22.474], [0.341, 3.044, 20.47], [4.024, 2.158, 16.764], [5.55, 0.815, 17.06], [5.594, 1.636, 20.951], [9.094, 3.008, 22.422], [2.091, 8.26, 22.42], [5.593, 0.2, 22.477], [2.094, 0.202, 22.478], [3.843, 0.521, 20.659], [7.343, 3.044, 20.467], [7.528, 4.598, 16.62], [6.43, 9.442, 14.289], [9.279, 5.681, 16.852], [0.131, 2.887, 18.274], [3.578, 8.337, 18.244], [8.499, 3.644, 11.999], [1.756, 6.476, 14.298], [0.343, 9.549, 22.049], [7.344, 9.548, 22.048], [9.094, 0.199, 22.479], [3.729, 3.866, 12.73], [1.804, 9.518, 17.892], [5.574, 7.471, 18.538], [8.752, 0.425, 16.804], [9.147, 6.996, 18.842], [7.344, 0.519, 20.66], [2.008, 5.259, 16.055], [7.57, 8.289, 18.334], [9.093, 8.257, 22.417], [0.434, 8.118, 18.314], [2.047, 2.145, 18.693], [7.345, 4.302, 22.047], [8.18, 10.068, 15.142], [9.093, 5.451, 22.476], [2.912, 1.298, 14.054], [0.344, 4.301, 22.054], [6.983, 10.085, 17.732], [5.592, 3.012, 22.419], [3.388, 7.282, 16.569], [0.344, 0.518, 20.659], [0.346, 5.766, 20.66], [2.092, 3.011, 22.424], [9.096, 6.885, 20.947], [3.835, 8.296, 20.465], [8.948, 1.759, 18.75], [3.843, 5.77, 20.66], [4.149, 9.985, 17.228], [5.664, 1.886, 18.825], [5.711, 5.959, 16.558], [2.941, 2.821, 13.908], [9.125, 4.322, 18.555], [3.892, 5.229, 13.464], [6.695, 2.107, 15.03], [3.072, 4.825, 17.659], [2.199, 0.747, 16.296], [7.564, 3.828, 10.696], [5.65, 4.428, 18.36], [3.303, 10.351, 13.895], [4.114, 5.534, 14.964], [7.029, 8.103, 12.937], [7.323, 2.01, 16.582], [2.427, 9.44, 14.892], [7.169, 3.666, 12.845], [2.124, 7.137, 18.947], [0.379, 4.232, 16.821], [6.217, 4.045, 11.539]]}, "run_times": ["melt and quench of 2 cells with the learned potential PET-MAD, 64 runs (162 atoms): 2,350 to 7,315 s each on 4 vCPUs (AMD EPYC, Intel Xeon).", "r²SCAN relaxation, 128 runs (162 atoms): 141 to 1,270 s each on 16 vCPUs (AMD EPYC, Intel Xeon).", "HSE06 single point, 4 runs (162 atoms): 645 to 1,052 s each on 16 vCPUs (AMD EPYC, Intel Xeon)."]}